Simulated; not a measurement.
{"formula": "Cd2ZnTe2Se", "space_group": "Cmc2_1", "property": "point defect", "of": {"defect": "Cd vacancy"}, "method": {"name": "HSE06 supercell at one k-point, with the atoms held where r²SCAN+rVV10 left them after a search in PBEsol, and corrected for its size", "program": "VASP 6.6.1, with our DFT code for the band gap and the permittivities, and pydefect 0.10.1 for the correction", "known_error": "This sort of defect wasn't checked systematically, but donors' levels deeper than 0.1 eV were 0.3 eV from measured ones on average, and anion vacancies' 0.5 eV; it binds localised holes less deeply than our study in r²SCAN, by up to 2 eV in the widest gaps."}, "notes": ["Charges from +4 to −2 were calculated, in a supercell of 48 atoms whose images lie 10.4 Å apart. There, at one mean-value k-point, away from Γ, VASP relaxed 45 defect structures with PBEsol, and then, with r²SCAN+rVV10, the best at each charge that the defect held. A relaxation stops, often at its first step in the second functional, once it is predicted to gain under 4 meV more in the first or 8 meV in the second, and that gain is counted. One that runs out of steps may have up to 50 meV left. The size correction (after Kumagai and Oba) uses a static permittivity of 10.0 to 10.5 by axis.", "The remaining notes are on the crystal's structure and ground state.", "The gap in r²SCAN+rVV10 is typically 20 to 30% too narrow, by our tests.", "With spin–orbit coupling a gap in r²SCAN+rVV10 is usually too narrow, so it needn't be nearer the real one than the gap without."], "caution": "Some of these results are doubtful; see the notes after them.", "structure": {"cell": {"a": 13.283, "b": 7.594, "c": 7.158}, "sites": [["Cd", "8b", 0.1564, 0.1779, 0], ["Zn", "4a", 0, 0.3558, 0.4768], ["Te", "8b", 0.1562, 0.1794, 0.6063], ["Se", "4a", 0, 0.3562, 0.1321]], "relaxed_in": "r²SCAN+rVV10", "starting_structure": "a calculated one from the Alexandria database"}, "values": {"host_band_gap_eV": 1.75, "stable_charges": [2, 0, -2], "further_charges_may_be_stable": true, "transition_levels": [{"charges": "+2/0", "above_valence_band_eV": 0.28, "below_conduction_band_eV": 1.46}, {"charges": "0/-2", "above_valence_band_eV": 0.67, "below_conduction_band_eV": 1.07}]}, "ground_state": {"method": "r²SCAN+rVV10", "program": "our DFT code", "energy_above_hull_meV_per_atom": 30, "magnetic_order": "none"}, "notes_on_the_results": {"notes": ["VASP then ran HSE06 on five of the defect's structures and on the perfect cell, with the atoms held. Those are the states that were stable in r²SCAN or might become so, and the hybrid hasn't tested any other charge. The valence-band top is the perfect cell's highest level, moved by r²SCAN's step from its k-point to the true top, and the gap of 1.7 eV is HSE06's by our DFT code. These values leave out spin–orbit coupling, which narrows the ground state's gap by 0.20 eV.", "As the Fermi level rises through the gap, the defect's charge goes from +2 to 0, then −2. (+2/0) lies 0.28 eV above the valence-band top and 1.46 eV below the conduction-band bottom. It takes more than one electron at once, and there the charge +1 lies at most 0.28 eV higher (which is what a free hole adds to the charge of 0), so the size of any negative U isn't known. (0/−2) lies 0.67 eV above the valence-band top and 1.07 eV below the conduction-band bottom. It takes more than one electron at once, but there the charge −1 lies 0.08 eV higher, so near that a negative U isn't shown.", "Counting from the valence-band top, the study from r²SCAN+rVV10's energies, in the same gap, has (+2/0) at 0.14 eV; (0/−1) unsettled at 0.35 eV; (−1/−2) at 0.74 eV. That study's energy at a charge of −1 isn't plain r²SCAN's, whose self-interaction tends to spread a carrier. The trapped hole's energy is taken from its orbital, as calculated in the same structure without that carrier.", "At a charge of −2, its nearest Se (at first 2.65 Å away) moves about 0.15 Å inwards, and its 3 nearest Te (at first 2.82 Å away) move about 0.3 Å inwards. At a charge of 0, one Te atom nearby moves 1.0 Å towards the site, and then has 1 Te at 2.82 Å and 2 Cd at 2.85 to 2.89 Å, while one other Te atom moves 0.7 Å towards the site. At a charge of +2, one Te atom nearby moves 3.4 Å, into the empty site, and then has 2 Te at 2.86 to 2.92 Å and 1 Se at 2.86 Å.", "With self-interaction taken out, the study in r²SCAN traps a hole 0.74 eV from the valence-band top, at a charge of −1. Methods can differ by half an eV or more on such a carrier, even on one structure.", "At a charge of 0 or above, the vacancy's holes can bond the anions around it in many ways. So further starting structures brought those anions together, or moved one towards the empty site. The most promising new structures, if any, were also relaxed in r²SCAN+rVV10, and count where it finds them clearly lower. A still lower one isn't ruled out. That near the valence-band top, and at so high a charge, (+2/0) may not lie in the gap at all, given the error of the correction for the cell's size.", "At a charge of +2 it has in effect become Te on Cd's site beside a vacancy of Te. No barrier to that change was calculated, so a plain vacancy may persist, with other levels. Only the nearest neighbours are listed, so longer bonds may be left out."]}, "run_times": {"this_property": ["Our DFT code, r²SCAN single point, 2 runs (12 atoms): 11 s (36 k-points) and 20 s (120 k-points) on 4 vCPUs (AMD EPYC 9R45).", "Our DFT code, r²SCAN single point with band energies, 3 runs (12 atoms): from 31 s (64 k-points, bands at 4 k-points) to 43 s (36 k-points, bands at 51 k-points) on 4 vCPUs (Intel Xeon), summing to 1.9 min.", "Our DFT code, HSE06 single point (12 atoms, 48 k-points): 3.2 min on 16 vCPUs (AMD EPYC).", "Our DFT code, r²SCAN DFPT Γ-point phonons, permittivity and Born charges with their ground state (12 atoms, 72 k-points, 6×6×6 k-mesh for the density and further k-points of its own for the field's response): 3.8 min on 16 vCPUs (Intel Xeon).", "pydefect, finite-size charge corrections, 49 runs: 2 to 5 s each on 4 vCPUs, summing to 2.2 min.", "Its runs, timed or not, include those on the perfect crystal, and the semilocal search for the defect's structures."]}}